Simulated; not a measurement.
{"formula": "Ba5Ho8Mn4O21", "space_group": "I4/m", "property": "altermagnetism and spin splitting", "method": {"name": "r²SCAN+U (U = 1.7 eV on Mn)", "program": "our DFT code", "known_error": "Its classing of a given order agreed with a second analysis for all 137 antiferromagnets in our tests, so it is as sure as the calculated order and structure."}, "notes": ["These values belong to the calculated collinear order, which may well not be the real one, and another order would have others.", "The class leaves out the moments of the 4f electrons that are held in the core, and so holds only while those have no order of their own.", "The remaining notes are on the crystal's structure and ground state.", "Ho is calculated as trivalent, with its 4f electrons held in the core, so their moment and levels are left out. Its PAW file is pslibrary's, regenerated with an added f projector that was set by agreement with VASP.", "In our tests on oxides of divalent Mn or Ni, the gap in r²SCAN with a U was mostly too narrow, by up to 1.8 eV.", "r²SCAN+U can choose the wrong magnetic order, or give one to a crystal that really has none."], "caution": "The crystal's structure or ground state is in some doubt; see the notes after the results.", "structure": {"cell": {"a": 13.805, "c": 5.724}, "sites": [["Ba", "2a", 0, 0, 0], ["Ba", "8h", 0.1396, 0.4649, 0], ["Ho", "8h", 0.1699, 0.7521, 0], ["Ho", "8h", 0.3583, 0.5887, 0], ["Mn", "8h", 0.04, 0.2485, 0], ["O", "2b", 0, 0, 0.5], ["O", "8h", 0.0395, 0.6278, 0], ["O", "16i", 0.0489, 0.8227, 0.252], ["O", "16i", 0.1493, 0.2568, 0.2513]], "relaxed_in": "r²SCAN+U (U = 1.7 eV on Mn)", "starting_structure": "a measured one from the Crystallography Open Database"}, "values": {"is_altermagnet_without_4f_moments": false, "largest_spin_moment_within_a_sphere_without_4f_moments_μB": 3.96, "best_other_order_less_best_altermagnet_meV_per_magnetic_atom": -0.8}, "ground_state": {"method": "r²SCAN+U", "program": "our DFT code", "energy_above_hull_meV_per_atom": 0, "magnetic_order_without_4f_moments": "antiferromagnetic"}, "notes_on_the_results": {"notes": ["In the calculated order, spins are opposed in all of the Mn–Mn pairs at 4.91 Å and in 2/3 at 5.73 Å. The real crystal's pattern can be another.", "It isn't an altermagnet, since a translation takes one spin's atoms to the other's, which makes the two spins' bands the same at every k-point. Of the orders that were searched, the best altermagnet lies 0.8 meV per Mn higher. That compares the best order of each sort on the structure and k-points of the search's rougher runs, and so leaves out what each gains by relaxing.", "The remaining notes are on the crystal's structure and ground state.", "In rougher runs, whose k-points may differ, another magnetic order lies only 2.2 meV per Mn above the one that is given, and has a gap in r²SCAN+U that is about 0.3 eV narrower."]}}